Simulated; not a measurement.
{"formula": "YFe3Co2", "space_group": "P6/mmm", "property": "plasma frequency and Fermi velocity", "method": {"name": "r²SCAN", "program": "The DFT code and BoltzTraP2 26.3.1", "known_error": "In our tests on 28 metals, its plasma frequencies missed the measured ones by 13% in the median and were mostly too high, most of all in the magnets Fe and FeSn, at 1.7 and 2.6 times the measured."}, "notes": ["BoltzTraP2 interpolated the bands from 189 irreducible k-points. The sums over the Fermi surface are at 300 K, without spin–orbit coupling. The plasma frequency is Drude's, unscreened. All electrons are taken to have one mean free path λ, which isn't calculated. Correlations that make electrons heavier are left out.", "These are the figures of the magnetic order that is given, and can change much with that order.", "The remaining notes are on the crystal's structure and ground state.", "r²SCAN puts the magnetic metals Cr, Fe and Co too low in energy beside many of their compounds, so one that has been made can seem unstable, most of all where that element is among its competing phases.", "r²SCAN can give a metal moments that are too large, or that the real one lacks, and can choose the wrong order."], "structure": {"cell": {"a": 5.058, "c": 3.93}, "sites": [["Y", "1a", 0, 0, 0], ["Fe", "3g", 0.5, 0, 0.5], ["Co", "2c", "1/3", "2/3", 0]], "relaxed_in": "r²SCAN", "starting_structure": "a calculated one from the Alexandria database"}, "values": {"plasma_frequency_eV": 4.47, "rms_fermi_velocity_1e5_m_per_s": 4.53, "resistivity_times_mean_free_path_1e-16_ohm_m2": 13.3, "lowest_plasma_frequency_eV": 4.24, "highest_plasma_frequency_eV": 4.9, "resistivity_times_mean_free_path_along_best_axis_1e-16_ohm_m2": 11.1, "resistivity_times_mean_free_path_along_worst_axis_1e-16_ohm_m2": 14.8, "spin_polarisation_of_current_percent": 27}, "ground_state": {"method": "r²SCAN", "program": "dft", "energy_above_hull_meV_per_atom": 70, "magnetic_order": "ferromagnetic"}, "notes_on_the_results": {"notes": ["The plasma frequency is 4.24 eV in the ab plane and 4.90 along c, with a root mean square of 4.47.", "The resistivity times λ is 14.8 × 10⁻¹⁶ Ω m² in the ab plane and 11.1 along c, with a harmonic mean of 13.3.", "The mean plasma frequency is 3.57 eV for the majority spin and 2.69 eV for the minority spin, which add in squares. In these sums the two spins have 0.13 and 0.41 states per eV and atom, with root-mean-square velocities of 7.36 and 3.14 × 10⁵ m/s. With one relaxation time, the current's spin polarisation is 27%, in favour of the majority spin."]}, "run_times": {"this_property": ["r²SCAN single point with band energies (6 atoms, 1,300 k-points, bands at 84 k-points, spin-polarised): 28 s on 4 vCPUs (Intel Xeon).", "r²SCAN single point with band energies, 2 runs (6 atoms, 1,300 k-points, spin-polarised): 9 s (bands at 189 k-points) and 24 s (bands at 320 k-points) on 16 vCPUs.", "BoltzTraP2, band interpolation and Boltzmann transport, 2 runs (6 atoms, 11 bands): 34 s (84 irreducible k-points) and 34 s (189 irreducible k-points) on 4 vCPUs (Intel Xeon).", "Together these used 15 vCPU-minutes."]}}